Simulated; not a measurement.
{"material": "HfC on Ge(111)", "family": "metallic compounds on silicon and germanium", "design": {"semiconductor": "Ge", "face": "(111)", "contact": "HfC"}, "name": "HfC on Ge(111)", "semiconductor": "Ge", "semiconductor_face": "(111)", "contact": "HfC", "contact_structure": "rock salt", "contact_space_group": "Fm-3m", "spin": "none, so any magnetic order is left out", "terminating_element": null, "segregated_element": null, "method": "Periodic cells of alternating semiconductor and contact, each with two interfaces and its own orientation of the contact, which takes the strain. The learned potential PET-MAD chose each cell's endings and arrangement. Our DFT code then relaxed all but the semiconductor's middle in r²SCAN (PAW, 480 eV). A barrier joins r²SCAN's Fermi level to the bulk's HSE06 band edges through the electrostatic potential in that middle, with spin–orbit coupling in the valence edge. It and the interface energy are means of the cell's two interfaces. The interface energy is against the bulk semiconductor and the strained contact, whose strain energy is the learned potential's, at the chemical potentials given, and against the pure element for any added atoms. A relaxation has settled once its forces are under 0.12 eV/Å and the next step promises under 0.03 eV, or once they are under 0.35 eV/Å and two steps have gained under 0.03 eV.", "check_against_measurements": {"summary": "This method failed its comparison with measurements on such contacts. Against published barriers of 12 compound contacts on Si and Ge, half of them sputtered nitrides and most with one reading, it was 0.30 eV off (root mean square). The difference between two contacts was 0.36 eV off, which is worse than the 0.26 eV of predicting none, and had the right sign in only 7 of 18 pairs that differ by 0.2 eV or more. Three of the nitrides, including the worst miss, had an amorphous layer at the interface, which the calculation lacks, but it fails without them too. SiGe and interface energies are unchecked. So these values are this method's, and aren't known to be a real contact's.", "properties": {}}, "known_limit": "In the comparison with measurements, six of the seven contacts on Ge whose electron barriers were calculated under 0.35 eV measure 0.49 to 0.60 eV. So a low calculated electron barrier on Ge, or a high one for holes, is probably not a real contact's.", "notes": ["every interface is clean and at 0 K; the search lets the outer 3 to 4 Å of each crystal mix, which for a reactive metal can take up most or all of the contact, as that may be only 11 Å thick", "the search is short and can miss the lowest arrangement, and the barriers have no image lowering or band bending", "the k-mesh is shifted to leave out the zone's centre, so states at a band's very edge aren't sampled; a negative barrier means that the Fermi level lies in the band, and its size is rough", "VASP supplied the band edges' small steps from the k-mesh to the true extrema, and the spin–orbit shift"], "electron_barrier_eV": 0.49, "hole_barrier_eV": 0.17, "hse06_band_gap_eV": 0.65, "interface_energy_J_per_m2": 0.96, "values_are": "means over the cells", "cells_without_a_result": 0, "barrier_standard_error_eV": 0.11, "barrier_standard_error_is": "from these cells' scatter", "chemical_potentials_against_the_elements_eV": {"Ge": 0.0, "Hf": -1.14, "C": -1.14}, "cells": [{"contact_face": "(100)", "contact_strains_percent": [5.9, 1.9], "area_angstrom2": 69.7, "formula": "C32Ge82Hf36", "electron_barrier_eV": 0.38, "hole_barrier_eV": 0.28, "interface_energy_J_per_m2": 1.26, "k_mesh": [4, 4, 1], "largest_force_eV_per_angstrom": 0.098, "relaxation_settled": true, "thickest_mixed_layer_angstrom": 0.0, "contact_atoms": 68, "contact_atoms_over_3.6_angstrom_from_the_semiconductors": 44, "structure_from_the_learned_potential": {"lattice_angstrom": [[0.0, 6.951, 0.0], [-10.033, -3.476, 0.0], [-3.516, -2.645, 39.288]], "species": ["C", "Hf", "Hf", "Hf", "Hf", "C", "Hf", "C", "C", "Hf", "C", "C", "Hf", "Hf", "Hf", "Hf", "Hf", "Hf", "C", "C", "C", "C", "Ge", "Ge", "Ge", "Ge", "Ge", "Ge", "Ge", "Ge", "Ge", "Ge", "Ge", "Ge", "Ge", "Ge", "Ge", "Ge", "Ge", "Ge", "Ge", "Ge", "Ge", "Ge", "Ge", "Ge", "Ge", "Ge", "Ge", "Ge", "Ge", "Ge", "Ge", "Ge", "Ge", "Ge", "Ge", "Ge", "Ge", "Ge", "Ge", "Ge", "Ge", "Ge", "Ge", "Ge", "Ge", "Ge", "Ge", "Ge", "Ge", "Ge", "Ge", "Ge", "Ge", "Ge", "Ge", "Ge", "Ge", "Ge", "Ge", "Ge", "Ge", "Ge", "Ge", "Ge", "Ge", "Ge", "Ge", "Ge", "Ge", "Ge", "Ge", "Ge", "Ge", "Ge", "Ge", "Ge", "Ge", "Ge", "Ge", "Ge", "Ge", "Ge", "C", "C", "C", "C", "Hf", "Hf", "Hf", "Hf", "Hf", "Hf", "C", "C", "C", "C", "Hf", "Hf", "Hf", "Hf", "Hf", "Hf", "C", "C", "C", "C", "C", "C", "C", "C", "Hf", "Hf", "Hf", "Hf", "Hf", "Hf", "C", "C", "C", "C", "C", "C", "Hf", "Hf", "Hf", "Hf", "Hf", "Hf"], "cartesian_positions_angstrom": [[-9.54, 0.426, -16.211], [-7.886, 2.182, -16.275], [-7.852, -1.31, -16.279], [-1.239, 5.647, -16.276], [-4.544, -1.311, -16.276], [-9.534, -3.047, -16.195], [-4.502, 2.186, -16.27], [-2.859, 3.903, -16.195], [-2.859, 0.429, -16.199], [-1.127, 2.163, -16.267], [-6.204, 3.91, -16.17], [-6.2, 0.425, -16.181], [-9.622, 0.566, -14.062], [-2.782, 0.542, -14.035], [-6.198, 0.624, -14.028], [-9.631, -3.182, -14.025], [-2.748, 3.786, -14.023], [-6.214, 3.674, -13.963], [-7.912, 2.16, -13.926], [-1.197, 5.632, -13.924], [-1.158, 2.136, -13.918], [-4.49, 2.163, -13.911], [-4.555, -1.349, -13.345], [-7.876, -1.3, -13.271], [-0.33, 2.313, -12.028], [-1.834, 5.795, -11.954], [-4.372, 2.394, -11.878], [-7.926, 2.099, -11.866], [-4.349, 0.003, -11.146], [-6.94, -0.431, -11.08], [-6.28, 3.869, -11.02], [-9.896, 3.476, -11.021], [-2.248, 3.483, -11.003], [-7.979, -0.048, -8.759], [-4.006, -0.013, -8.65], [-6.042, 3.436, -8.601], [-9.99, -3.458, -8.584], [-2.047, 3.499, -8.573], [-9.99, 1.136, -7.839], [-2.007, 1.152, -7.803], [-6.029, 1.113, -7.789], [-4.055, 4.64, -7.776], [-7.996, -2.297, -7.762], [-8.027, -2.317, -5.325], [-4.013, 4.634, -5.325], [-6.02, 1.158, -5.325], [0.0, 4.634, -5.325], [-2.007, 1.158, -5.325], [-6.02, -1.158, -4.506], [-2.007, 5.793, -4.506], [-4.013, 2.317, -4.506], [-8.027, 2.317, -4.506], [0.0, 2.317, -4.506], [-6.02, -1.158, -2.048], [-2.007, 5.793, -2.048], [-4.013, 2.317, -2.048], [-8.027, 2.317, -2.048], [0.0, 2.317, -2.048], [-4.013, 0.0, -1.229], [0.0, 6.951, -1.229], [-2.007, 3.476, -1.229], [-6.02, 3.476, -1.229], [-8.027, 0.0, -1.229], [-4.013, 0.0, 1.229], [0.0, 6.951, 1.229], [-2.007, 3.476, 1.229], [-6.02, 3.476, 1.229], [-8.027, 0.0, 1.229], [-2.007, 1.158, 2.048], [-8.027, -2.317, 2.048], [0.0, 4.634, 2.048], [-4.013, 4.634, 2.048], [-6.02, 1.158, 2.048], [-2.007, 1.158, 4.506], [-8.027, -2.317, 4.506], [0.0, 4.634, 4.506], [-4.013, 4.634, 4.506], [-6.02, 1.158, 4.506], [0.0, 2.317, 5.325], [-6.02, -1.158, 5.325], [-8.027, 2.317, 5.325], [-2.007, 5.793, 5.325], [-4.013, 2.317, 5.325], [-9.996, -1.15, 7.769], [-6.069, -1.151, 7.77], [-8.032, 2.363, 7.784], [-4.035, 2.33, 7.822], [-1.999, 5.807, 7.822], [-1.97, 3.457, 8.584], [-4.064, -0.018, 8.585], [-8.033, 0.046, 8.629], [-6.044, 3.517, 8.674], [-10.023, -3.434, 8.668], [-4.199, -0.013, 11.016], [-1.845, 3.463, 11.016], [-8.046, -0.498, 11.048], [-9.312, 3.529, 11.08], [-6.77, 3.525, 11.083], [-6.286, 1.155, 11.863], [-9.801, 1.163, 11.863], [-3.809, 4.595, 12.001], [-2.24, 1.122, 12.003], [-9.705, -2.196, 13.246], [-6.384, -2.195, 13.246], [-9.753, 1.281, 13.909], [-6.335, 1.279, 13.908], [-3.011, 1.293, 13.926], [-3.044, 4.768, 13.926], [-8.045, -0.245, 13.934], [-4.601, -0.339, 14.019], [-1.454, 3.138, 14.021], [-8.045, 2.811, 14.044], [-4.618, 2.883, 14.049], [-1.439, 6.36, 14.053], [-8.046, -0.488, 16.154], [-8.046, 3.007, 16.182], [-4.711, -0.476, 16.19], [-1.345, 3.0, 16.191], [-6.391, -2.203, 16.274], [-2.972, 1.268, 16.272], [-9.734, 1.243, 16.271], [-3.084, 4.744, 16.272], [-6.354, 1.243, 16.268], [-9.7, -2.203, 16.278], [-4.706, 3.005, 16.201], [-1.352, -0.471, 16.206], [-3.031, 4.738, 18.502], [-6.38, -2.215, 18.47], [-9.711, -2.216, 18.475], [-3.023, 1.261, 18.501], [-6.376, 1.26, 18.496], [-9.716, 1.261, 18.501], [-4.7, 2.995, 18.512], [-8.045, 2.99, 18.515], [-1.355, -0.48, 18.52], [-4.692, -0.466, 18.514], [-8.043, -0.465, 18.504], [-1.36, 3.01, 18.516], [-4.697, -0.48, 20.785], [-8.044, -0.479, 20.784], [-1.353, 2.998, 20.786], [-4.707, 2.999, 20.785], [-8.049, 3.0, 20.809], [-1.348, -0.477, 20.815], [-6.37, -2.204, 20.768], [-9.712, -2.201, 20.774], [-3.026, 1.27, 20.774], [-6.364, 1.256, 20.773], [-9.714, 1.254, 20.783], [-3.034, 4.733, 20.773]]}, "structure_relaxed_in_r2scan": {"lattice_angstrom": [[0.0, 6.951, 0.0], [-10.033, -3.476, 0.0], [-3.519, -2.658, 39.305]], "species": ["C", "Hf", "Hf", "Hf", "Hf", "C", "Hf", "C", "C", "Hf", "C", "C", "Hf", "Hf", "Hf", "Hf", "Hf", "Hf", "C", "C", "C", "C", "Ge", "Ge", "Ge", "Ge", "Ge", "Ge", "Ge", "Ge", "Ge", "Ge", "Ge", "Ge", "Ge", "Ge", "Ge", "Ge", "Ge", "Ge", "Ge", "Ge", "Ge", "Ge", "Ge", "Ge", "Ge", "Ge", "Ge", "Ge", "Ge", "Ge", "Ge", "Ge", "Ge", "Ge", "Ge", "Ge", "Ge", "Ge", "Ge", "Ge", "Ge", "Ge", "Ge", "Ge", "Ge", "Ge", "Ge", "Ge", "Ge", "Ge", "Ge", "Ge", "Ge", "Ge", "Ge", "Ge", "Ge", "Ge", "Ge", "Ge", "Ge", "Ge", "Ge", "Ge", "Ge", "Ge", "Ge", "Ge", "Ge", "Ge", "Ge", "Ge", "Ge", "Ge", "Ge", "Ge", "Ge", "Ge", "Ge", "Ge", "Ge", "Ge", "C", "C", "C", "C", "Hf", "Hf", "Hf", "Hf", "Hf", "Hf", "C", "C", "C", "C", "Hf", "Hf", "Hf", "Hf", "Hf", "Hf", "C", "C", "C", "C", "C", "C", "C", "C", "Hf", "Hf", "Hf", "Hf", "Hf", "Hf", "C", "C", "C", "C", "C", "C", "Hf", "Hf", "Hf", "Hf", "Hf", "Hf"], "cartesian_positions_angstrom": [[-9.55, 0.44, -16.218], [-7.897, 2.211, -16.281], [-7.867, -1.306, -16.307], [-1.26, 5.65, -16.286], [-4.553, -1.302, -16.295], [-9.536, -3.031, -16.203], [-4.505, 2.196, -16.277], [-2.864, 3.921, -16.208], [-2.858, 0.44, -16.203], [-1.125, 2.166, -16.274], [-6.21, 3.916, -16.187], [-6.209, 0.443, -16.194], [-9.618, 0.563, -14.076], [-2.806, 0.554, -14.036], [-6.223, 0.626, -14.062], [-9.634, -3.181, -14.033], [-2.751, 3.8, -14.042], [-6.21, 3.69, -13.979], [-7.918, 2.173, -13.93], [-1.181, 5.637, -13.933], [-1.185, 2.146, -13.944], [-4.499, 2.178, -13.912], [-4.578, -1.326, -13.342], [-7.878, -1.287, -13.196], [-0.358, 2.301, -12.02], [-1.861, 5.808, -11.93], [-4.353, 2.402, -11.849], [-7.909, 2.152, -11.822], [-4.368, 0.012, -11.118], [-6.952, -0.363, -11.029], [-6.235, 3.898, -11.005], [-9.911, 3.472, -11.015], [-2.256, 3.495, -11.001], [-7.978, -0.05, -8.71], [-3.997, -0.01, -8.617], [-6.034, 3.415, -8.598], [-9.984, -3.453, -8.566], [-2.047, 3.499, -8.556], [-9.992, 1.134, -7.842], [-1.996, 1.149, -7.8], [-6.019, 1.105, -7.774], [-4.059, 4.634, -7.773], [-7.981, -2.314, -7.755], [-8.027, -2.317, -5.325], [-4.013, 4.634, -5.325], [-6.02, 1.158, -5.325], [0.0, 4.634, -5.325], [-2.007, 1.158, -5.325], [-6.02, -1.158, -4.506], [-2.007, 5.793, -4.506], [-4.013, 2.317, -4.506], [-8.027, 2.317, -4.506], [0.0, 2.317, -4.506], [-6.02, -1.158, -2.048], [-2.007, 5.793, -2.048], [-4.013, 2.317, -2.048], [-8.027, 2.317, -2.048], [0.0, 2.317, -2.048], [-4.013, 0.0, -1.229], [0.0, 6.951, -1.229], [-2.007, 3.476, -1.229], [-6.02, 3.476, -1.229], [-8.027, 0.0, -1.229], [-4.013, 0.0, 1.229], [0.0, 6.951, 1.229], [-2.007, 3.476, 1.229], [-6.02, 3.476, 1.229], [-8.027, 0.0, 1.229], [-2.007, 1.158, 2.048], [-8.027, -2.317, 2.048], [0.0, 4.634, 2.048], [-4.013, 4.634, 2.048], [-6.02, 1.158, 2.048], [-2.007, 1.158, 4.506], [-8.027, -2.317, 4.506], [0.0, 4.634, 4.506], [-4.013, 4.634, 4.506], [-6.02, 1.158, 4.506], [0.0, 2.317, 5.325], [-6.02, -1.158, 5.325], [-8.027, 2.317, 5.325], [-2.007, 5.793, 5.325], [-4.013, 2.317, 5.325], [-9.983, -1.144, 7.765], [-6.07, -1.142, 7.767], [-8.024, 2.357, 7.763], [-4.022, 2.332, 7.82], [-1.996, 5.808, 7.822], [-1.961, 3.454, 8.566], [-4.053, -0.022, 8.572], [-8.028, 0.062, 8.629], [-6.032, 3.51, 8.626], [-10.01, -3.441, 8.628], [-4.174, -0.036, 11.021], [-1.826, 3.468, 11.011], [-8.022, -0.554, 11.023], [-9.222, 3.449, 11.008], [-6.726, 3.456, 11.038], [-6.27, 1.103, 11.83], [-9.778, 1.123, 11.826], [-3.768, 4.605, 12.011], [-2.263, 1.177, 12.022], [-9.709, -2.217, 13.11], [-6.413, -2.199, 13.206], [-9.768, 1.267, 13.905], [-6.344, 1.265, 13.907], [-3.044, 1.291, 13.96], [-3.012, 4.76, 13.963], [-8.06, -0.256, 13.971], [-4.618, -0.344, 14.04], [-1.45, 3.135, 14.042], [-8.055, 2.818, 14.06], [-4.639, 2.887, 14.049], [-1.439, 6.358, 14.066], [-8.058, -0.483, 16.174], [-8.056, 2.999, 16.181], [-4.722, -0.482, 16.2], [-1.352, 2.993, 16.209], [-6.396, -2.211, 16.296], [-2.967, 1.279, 16.28], [-9.743, 1.231, 16.28], [-3.104, 4.744, 16.278], [-6.358, 1.234, 16.277], [-9.716, -2.213, 16.305], [-4.708, 2.997, 16.204], [-1.358, -0.473, 16.21], [-3.036, 4.744, 18.51], [-6.387, -2.224, 18.472], [-9.718, -2.22, 18.478], [-3.034, 1.262, 18.507], [-6.378, 1.262, 18.501], [-9.727, 1.263, 18.508], [-4.712, 2.987, 18.522], [-8.052, 2.98, 18.532], [-1.37, -0.492, 18.528], [-4.697, -0.466, 18.529], [-8.053, -0.469, 18.52], [-1.374, 3.015, 18.53], [-4.708, -0.488, 20.792], [-8.047, -0.48, 20.793], [-1.364, 2.99, 20.794], [-4.708, 3.002, 20.795], [-8.057, 2.997, 20.816], [-1.358, -0.47, 20.827], [-6.38, -2.207, 20.775], [-9.73, -2.2, 20.769], [-3.033, 1.269, 20.776], [-6.373, 1.242, 20.775], [-9.719, 1.246, 20.782], [-3.053, 4.726, 20.773]]}}, {"contact_face": "(111)", "contact_strains_percent": [5.9, 5.9], "area_angstrom2": 41.8, "formula": "C20Ge44Hf24", "electron_barrier_eV": 0.6, "hole_barrier_eV": 0.05, "interface_energy_J_per_m2": 0.67, "k_mesh": [4, 4, 1], "largest_force_eV_per_angstrom": 0.091, "relaxation_settled": true, "thickest_mixed_layer_angstrom": 0.0, "contact_atoms": 44, "contact_atoms_over_3.6_angstrom_from_the_semiconductors": 30, "structure_from_the_learned_potential": {"lattice_angstrom": [[0.0, 6.951, 0.0], [-6.02, -3.476, 0.0], [-2.15, -2.734, 39.178]], "species": ["Hf", "Hf", "Hf", "Hf", "C", "C", "C", "C", "Hf", "Hf", "Hf", "Hf", "Ge", "Ge", "Ge", "Ge", "Ge", "Ge", "Ge", "Ge", "Ge", "Ge", "Ge", "Ge", "Ge", "Ge", "Ge", "Ge", "Ge", "Ge", "Ge", "Ge", "Ge", "Ge", "Ge", "Ge", "Ge", "Ge", "Ge", "Ge", "Ge", "Ge", "Ge", "Ge", "Ge", "Ge", "Ge", "Ge", "Ge", "Ge", "Ge", "Ge", "Ge", "Ge", "Ge", "Ge", "Hf", "Hf", "Hf", "Hf", "C", "C", "C", "C", "Hf", "Hf", "Hf", "Hf", "C", "C", "C", "C", "Hf", "Hf", "Hf", "Hf", "C", "C", "C", "C", "Hf", "Hf", "Hf", "Hf", "C", "C", "C", "C"], "cartesian_positions_angstrom": [[-1.933, 1.363, -15.768], [-4.952, -0.354, -15.75], [-4.949, 3.111, -15.743], [-1.94, 4.856, -15.74], [-0.943, 3.132, -14.33], [-3.957, 1.365, -14.311], [-0.927, -0.368, -14.326], [-3.937, -2.116, -14.286], [-2.95, -0.327, -13.226], [-2.908, 3.065, -13.249], [0.058, 4.863, -13.201], [0.059, 1.407, -13.229], [-2.054, 1.28, -11.252], [-6.027, 3.263, -11.028], [-4.814, -0.326, -11.114], [-1.416, 3.775, -11.005], [-2.04, 1.153, -7.89], [-6.003, 3.429, -8.591], [-4.114, -0.025, -8.722], [-1.959, 3.542, -8.605], [-4.018, 4.648, -7.802], [0.018, 4.629, -7.715], [-2.007, 1.158, -5.325], [-4.013, -2.317, -5.325], [0.0, 4.634, -5.325], [0.0, 2.317, -4.506], [-2.007, 5.793, -4.506], [-4.013, 2.317, -4.506], [0.0, 2.317, -2.048], [-2.007, -1.158, -2.048], [-4.013, 2.317, -2.048], [-4.013, 0.0, -1.229], [0.0, 6.951, -1.229], [-2.007, 3.476, -1.229], [-4.013, 0.0, 1.229], [0.0, 0.0, 1.229], [-2.007, 3.476, 1.229], [-2.007, 1.158, 2.048], [-4.013, 4.634, 2.048], [0.0, 4.634, 2.048], [-2.007, 1.158, 4.506], [-4.013, -2.317, 4.506], [0.0, 4.634, 4.506], [0.0, 2.317, 5.325], [-2.007, 5.793, 5.325], [-4.013, 2.317, 5.325], [-6.037, -1.159, 7.716], [-2.001, -1.175, 7.804], [-4.061, -0.069, 8.605], [-1.911, 3.494, 8.718], [-0.018, 0.046, 8.6], [-3.984, 2.322, 7.89], [-4.613, -0.286, 11.005], [-1.218, 3.761, 11.11], [-0.01, 0.241, 11.036], [-3.986, 2.212, 11.24], [-6.086, 2.089, 13.226], [-3.118, 0.427, 13.239], [-6.087, -1.368, 13.201], [-3.08, 3.824, 13.217], [-2.093, 5.609, 14.278], [-5.1, 3.857, 14.322], [-2.071, 2.129, 14.304], [-5.083, 0.362, 14.324], [-4.085, -1.365, 15.736], [-4.093, 2.128, 15.763], [-1.078, 0.382, 15.74], [-1.076, 3.846, 15.749], [-6.097, -1.358, 16.966], [-3.084, 0.38, 16.963], [-6.098, 2.118, 16.96], [-3.082, 3.855, 16.962], [-2.081, 5.594, 18.302], [-5.096, 3.86, 18.308], [-2.079, 2.114, 18.306], [-5.09, 0.376, 18.305], [-1.078, 0.38, 19.585], [-4.089, -1.359, 19.584], [-1.079, 3.855, 19.585], [-4.089, 2.118, 19.585], [-3.081, 3.849, 20.867], [-6.096, 2.116, 20.874], [-3.087, 0.382, 20.871], [-6.098, -1.355, 20.87], [-2.08, 5.592, 22.209], [-5.096, 3.856, 22.208], [-2.081, 2.117, 22.203], [-5.093, 0.379, 22.208]]}, "structure_relaxed_in_r2scan": {"lattice_angstrom": [[0.0, 6.951, 0.0], [-6.02, -3.476, 0.0], [-1.84, -2.448, 39.226]], "species": ["Hf", "Hf", "Hf", "Hf", "C", "C", "C", "C", "Hf", "Hf", "Hf", "Hf", "Ge", "Ge", "Ge", "Ge", "Ge", "Ge", "Ge", "Ge", "Ge", "Ge", "Ge", "Ge", "Ge", "Ge", "Ge", "Ge", "Ge", "Ge", "Ge", "Ge", "Ge", "Ge", "Ge", "Ge", "Ge", "Ge", "Ge", "Ge", "Ge", "Ge", "Ge", "Ge", "Ge", "Ge", "Ge", "Ge", "Ge", "Ge", "Ge", "Ge", "Ge", "Ge", "Ge", "Ge", "Hf", "Hf", "Hf", "Hf", "C", "C", "C", "C", "Hf", "Hf", "Hf", "Hf", "C", "C", "C", "C", "Hf", "Hf", "Hf", "Hf", "C", "C", "C", "C", "Hf", "Hf", "Hf", "Hf", "C", "C", "C", "C"], "cartesian_positions_angstrom": [[-2.083, 1.237, -15.778], [-5.102, -0.482, -15.76], [-5.12, 2.976, -15.745], [-2.075, 4.716, -15.752], [-1.116, 2.991, -14.342], [-4.111, 1.219, -14.342], [-1.059, -0.51, -14.348], [-4.106, -2.255, -14.288], [-3.077, -0.441, -13.252], [-3.085, 2.96, -13.239], [-0.1, 4.717, -13.182], [-0.09, 1.284, -13.213], [-2.105, 1.124, -11.208], [-5.801, 3.042, -11.088], [-4.644, 0.004, -11.057], [-1.628, 3.7, -11.029], [-2.008, 1.145, -7.887], [-5.995, 3.412, -8.656], [-4.118, 0.008, -8.636], [-1.974, 3.531, -8.61], [-4.024, 4.629, -7.807], [-0.009, 4.641, -7.71], [-2.007, 1.158, -5.325], [-4.013, -2.317, -5.325], [0.0, 4.634, -5.325], [0.0, 2.317, -4.506], [-2.007, 5.793, -4.506], [-4.013, 2.317, -4.506], [0.0, 2.317, -2.048], [-2.007, -1.158, -2.048], [-4.013, 2.317, -2.048], [-4.013, 0.0, -1.229], [0.0, 6.951, -1.229], [-2.007, 3.476, -1.229], [-4.013, 0.0, 1.229], [0.0, 0.0, 1.229], [-2.007, 3.476, 1.229], [-2.007, 1.158, 2.048], [-4.013, 4.634, 2.048], [0.0, 4.634, 2.048], [-2.007, 1.158, 4.506], [-4.013, -2.317, 4.506], [0.0, 4.634, 4.506], [0.0, 2.317, 5.325], [-2.007, 5.793, 5.325], [-4.013, 2.317, 5.325], [-6.016, -1.167, 7.708], [-2.002, -1.156, 7.806], [-4.053, -0.058, 8.611], [-1.907, 3.465, 8.635], [-0.031, 0.061, 8.657], [-4.017, 2.328, 7.886], [-4.399, -0.23, 11.03], [-1.394, 3.465, 11.058], [-0.226, 0.429, 11.088], [-3.926, 2.342, 11.212], [-5.944, 2.186, 13.213], [-2.95, 0.509, 13.243], [-5.933, -1.246, 13.182], [-2.957, 3.91, 13.253], [-1.928, 5.724, 14.289], [-4.976, 3.979, 14.35], [-1.924, 2.25, 14.344], [-4.92, 0.479, 14.344], [-3.962, -1.248, 15.753], [-3.954, 2.232, 15.78], [-0.916, 0.494, 15.746], [-0.934, 3.952, 15.759], [-5.942, -1.228, 16.984], [-2.941, 0.508, 16.989], [-5.945, 2.246, 16.989], [-2.93, 3.981, 16.99], [-1.935, 5.71, 18.324], [-4.943, 3.984, 18.33], [-1.938, 2.239, 18.32], [-4.95, 0.5, 18.329], [-0.926, 0.512, 19.617], [-3.942, -1.231, 19.61], [-0.931, 3.985, 19.611], [-3.935, 2.252, 19.619], [-2.934, 3.989, 20.898], [-5.943, 2.262, 20.903], [-2.927, 0.521, 20.897], [-5.939, -1.218, 20.907], [-1.931, 5.727, 22.239], [-4.947, 3.992, 22.239], [-1.934, 2.25, 22.244], [-4.935, 0.513, 22.24]]}}], "notes_on_the_results": {"notes": ["the chemical potentials given are in the middle of the range that the two crystals allow; the search could add or remove atoms at those, as if from a reservoir, and the interface energy includes what that gained; had the two crystals been their only source, with pure elements left over, the same cells would give about 1.7 J/m², or less if those elements reacted in turn"]}, "run_times": ["structure search with the learned potential PET-MAD, 4 runs (88 to 216 atoms): 330 to 1,167 s each on 16 vCPUs (AMD EPYC).", "r²SCAN relaxation in our DFT code, 2 runs (88 to 150 atoms): 205 to 215 s each on 16 vCPUs (AMD EPYC).", "r²SCAN single point in our DFT code (150 atoms): 2,225 s on 16 vCPUs (AMD EPYC).", "r²SCAN single point in our DFT code (88 atoms): 114 s on 16 vCPUs (AMD EPYC)."]}